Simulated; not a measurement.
{"formula": "LiBa2GaS4", "space_group": "P2_1/m", "property": "surface energy and band edges", "of": {"face": "(1 0 -4)", "termination": "Ba0.5S0.5 (out of LiBa2GaS4), with half a plane of LiBa2GaS4 at 2.02 Å, LiBa1.5GaS3.5 (out of LiBa2GaS4) at 4.07 Å and LiBa2GaS4 at 6.12 Å beneath it as cut"}, "method": {"name": "r²SCAN+rVV10 on a slab", "program": "dft"}, "notes": ["The cut isn't flat, but goes round some atoms.", "The cut breaks 12.5 Ba–S (3.21 to 3.23 Å) and 4.2 Li–S (2.49 Å) bonds per nm², for the two new faces together.", "The slab is bare and stoichiometric. A learned potential (PET-OMat) chose its cut and starting positions, from which r²SCAN+rVV10 relaxed it, with its middle held.", "The remaining notes are on the crystal's structure and ground state.", "The gap in r²SCAN+rVV10 is typically 20 to 30% too narrow, by our tests."], "caution": "Some of these results are doubtful; see the notes after them.", "structure": {"cell": {"a": 7.211, "b": 6.952, "c": 8.226, "beta": 106.59}, "sites": [["Li", "2e", 0.2213, 0.25, 0.3055], ["Ba", "2e", 0.745, 0.25, 0.4367], ["Ba", "2e", 0.7599, 0.25, 0.9398], ["Ga", "2e", 0.2234, 0.25, 0.8042], ["S", "2e", 0.3957, 0.25, 0.0847], ["S", "2e", 0.4018, 0.25, 0.6132], ["S", "4f", 0.0116, 0.0011, 0.7471]], "relaxed_in": "r²SCAN+rVV10", "starting_structure": "a calculated one from the Open Quantum Materials Database", "slab": {"atoms": 128, "thickness_A": 16.5, "surface_cell": {"a": 6.95, "b": 27.64, "gamma": 90.0}}}, "values": {"surface_energy_J_per_m2": null, "ionisation_energy_eV": null, "electron_affinity_eV": null}, "ground_state": {"method": "r²SCAN+rVV10", "program": "dft", "energy_above_hull_meV_per_atom": 0, "magnetic_order": "none"}, "notes_on_the_results": {"notes": ["More than 3.5 Å below the face, neighbouring atoms move 0.5 Å against each other as the slab relaxes, so it may no longer be a piece of this crystal. So its figures are unreliable, and none is given as a value."], "on_the_method": {"known_error": "None applies, since it gives no value."}}, "run_times": {"this_property": ["The learned potential PET-OMat, first guess at the structure, which DFT may not use (16 atoms): 7 s on 4 vCPUs (AMD EPYC).", "The learned potential PET-OMat, screening and relaxations of candidate slabs, 3 runs (at most 128 atoms): from 83 s (1 face) to 8.1 min (16 faces) on 16 vCPUs, summing to 11 min.", "r²SCAN+rVV10 relaxation in a fixed cell, 8 runs (cell with vacuum): from 20 s (32 atoms, 9 k-points, 5 steps) to 1.9 min (128 atoms, 3 k-points, 7 steps) on 16 vCPUs (AMD EPYC), summing to 7.5 min.", "r²SCAN+rVV10 single point, 9 runs (cell with vacuum): from 12 s (32 atoms, 9 k-points) to 57 s (128 atoms, 3 k-points) on 16 vCPUs (AMD EPYC), summing to 4.4 min.", "r²SCAN+rVV10 single point, 5 runs: from 14 s (16 atoms, 36 k-points) to 38 s (32 atoms, 4 k-points, cell with vacuum) on 4 vCPUs (AMD EPYC), summing to 1.9 min.", "r²SCAN+rVV10 single point with band energies, 4 runs (cell with vacuum): from 39 s (48 atoms, 9 k-points, bands at 14 k-points) to 3.6 min (128 atoms, 3 k-points, bands at 10 k-points) on 16 vCPUs (AMD EPYC), summing to 7.9 min.", "r²SCAN+rVV10 single point with band energies, 2 runs (16 atoms, bands at 1 k-point): 12 s (3×3×3 k-mesh) and 14 s (24 k-points) on 4 vCPUs (AMD EPYC).", "HSE06 single point with band energies (16 atoms, 24 k-points, bands at 1 k-point): 17 s on 16 vCPUs (AMD EPYC).", "HSE06 single point, 3 runs (cell with vacuum): from 33 s (32 atoms, 4 k-points) to 2.4 min (80 atoms, 2 k-points) on 16 vCPUs (AMD EPYC), summing to 3.6 min.", "Together these used 9.4 vCPU-hours.", "These runs were for 4 cuts of its faces together."]}}